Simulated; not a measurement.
{"material": "amorphous B₂O₃ on InAlAs₂", "family": "amorphous insulators on silicon, germanium and other cubic channels", "design": {"channel": "InAlAs2", "host": "B", "guest": null, "share": 0.2, "nitrogen": 0}, "what": "one periodic stack of amorphous B₂O₃ and InAlAs₂(001), with two interfaces", "formula": "Al24In24As40B72O120", "method": "A stack is periodic, with two abrupt interfaces on InAlAs₂(001), and has no native oxide, interlayer, hydrogen or fixed charge. Both of the channel's faces end in Al and In. The insulator has just enough extra anions to take the electrons of the faces' cut bonds. The channel is an unstrained, ordered cell of eight atoms, and not a random alloy. The insulator was melted and quenched between the faces by the learned potential PET-MAD, with every mass set to 25 u, under restraints that keep the channel whole, its back bonds free of anions, the anions apart and the film unpolarised. Then r²SCAN relaxed it for up to about eight steps at one k-point, with the channel's inner planes held, and lined up the two sides by the potentials at their atoms. The insulator's edges are medians over 6 cells of the glass alone, which PET-MAD quenched and r²SCAN relaxed. They are from PBE0 with 1/ε∞ of exact exchange, in one snapshot of PET-MAD's zero-point and 300 K vibrations. The channel's edges are HSE06's at r²SCAN's lattice, with the valence edge raised as spin–orbit coupling raises r²SCAN's. The code is our DFT code, but for the channel's lattice and spin–orbit shift and the glass's ε∞, which are VASP's.", "check_against_measurements": {"summary": "This method failed its check, against internal photoemission from one group on 12 channels and photoemission from seven groups on silicon. Between channels, a change in the insulator's conduction edge over the channel's valence edge was 0.68 eV off (root mean square), where 0.5 was allowed and predicting no change gives 0.70. A change of insulator was 0.69 eV off for electrons, against 0.64, and 0.87 for holes, against 0.92. Without silica, both were about twice as far off as predicting no change. Against internal photoemission, the conduction edges of insulators other than silica lay 0.5 eV too low on silicon, on average, and 0.5 eV too high on germanium. Barriers for holes were 0.7 eV too high on average, and Al₂O₃'s and HfO₂'s on silicon 0.9 to 2.3 eV too high. Nine of the alloy channels weren't compared, SiGe among them. The channel's gap, which the barrier for electrons subtracts, is unchecked, as are the density, the permittivity and the bonds.", "properties": {}}, "caveats": ["The potential feels no long-range field, and it sets where the ions near the interface end up, and so the interface's dipole. Melting eight pairs again in r²SCAN moved their mean barriers by up to 0.7 eV, and the standard errors leave that out.", "A stack has a gap if r²SCAN gives it over 0.3 eV at its one k-point. The others are averaged in, and the mean is unsound if they are the majority.", "By our own rule, a cell is partly crystallised if its cations' strongest Bragg peak is over half a perfect crystal's. Glassy ones have 0.15 to 0.4 of it, and some lie between.", "The hybrid's gaps of these glasses can miss those of real films by about 2 eV either way. Silica's is 9.9 eV against a measured 8.9 (Afanas'ev and Stesmans, 2000)."], "this_stack": {"electron_barrier_ev": 4.849, "hole_barrier_ev": 4.173, "r2scan_gap_at_one_k_point_ev": 1.755}, "mean_of_all_stacks": {"electron_barrier_ev": 4.237, "hole_barrier_ev": 4.786, "percent_with_a_gap": 100.0}, "partly_crystallised": false, "strongest_bragg_peak_of_the_cations": 0.12, "mean_atom_of_the_channel_faces": {"bonds_to_insulator_anions": 2.188, "bonds_to_insulator_cations": 0.062, "bonds_along_the_face": 0.0, "share_with_under_four_bonds": 0.0}, "largest_force_left_ev_angstrom": 0.25, "quench_ps": 13.8, "structure_from_learned_potential": {"lattice_angstrom": [[11.771, 0.0, 0.0], [0.0, 11.771, 0.0], [0.0, 0.0, 35.47]], "sites_fractional": [["Al", 0.0045, 0.9635, 0.4147], ["In", 0.272, 0.2775, 0.4156], ["Al", 0.9888, 0.5205, 0.4001], ["In", 0.251, 0.7439, 0.4164], ["Al", 0.5264, 0.0236, 0.4119], ["In", 0.7846, 0.2825, 0.4089], ["Al", 0.4952, 0.4966, 0.4156], ["In", 0.7428, 0.754, 0.4134], ["As", 0.1179, 0.3769, 0.3717], ["As", 0.3878, 0.1326, 0.3737], ["As", 0.121, 0.8612, 0.3699], ["As", 0.3872, 0.6234, 0.3737], ["As", 0.6178, 0.3789, 0.3734], ["As", 0.9047, 0.1228, 0.3764], ["As", 0.6073, 0.872, 0.3719], ["As", 0.8676, 0.6386, 0.3651], ["Al", 0.0053, 0.248, 0.3317], ["In", 0.2523, 0.0015, 0.3327], ["Al", 0.001, 0.7515, 0.3288], ["In", 0.253, 0.503, 0.331], ["Al", 0.5024, 0.2514, 0.3315], ["In", 0.7541, 0.0031, 0.334], ["Al", 0.4968, 0.7467, 0.3312], ["In", 0.7444, 0.4968, 0.3287], ["As", 0.1142, 0.125, 0.2904], ["As", 0.3858, 0.375, 0.2904], ["As", 0.1142, 0.625, 0.2904], ["As", 0.3858, 0.875, 0.2904], ["As", 0.6142, 0.125, 0.2904], ["As", 0.8858, 0.375, 0.2904], ["As", 0.6142, 0.625, 0.2904], ["As", 0.8858, 0.875, 0.2904], ["Al", 0.0, 0.0, 0.2489], ["In", 0.25, 0.25, 0.2489], ["Al", 0.0, 0.5, 0.2489], ["In", 0.25, 0.75, 0.2489], ["Al", 0.5, 0.0, 0.2489], ["In", 0.75, 0.25, 0.2489], ["Al", 0.5, 0.5, 0.2489], ["In", 0.75, 0.75, 0.2489], ["As", 0.1142, 0.375, 0.2074], ["As", 0.3858, 0.125, 0.2074], ["As", 0.1142, 0.875, 0.2074], ["As", 0.3858, 0.625, 0.2074], ["As", 0.6142, 0.375, 0.2074], ["As", 0.8858, 0.125, 0.2074], ["As", 0.6142, 0.875, 0.2074], ["As", 0.8858, 0.625, 0.2074], ["Al", 0.0, 0.25, 0.1659], ["In", 0.25, 0.0, 0.1659], ["Al", 0.0, 0.75, 0.1659], ["In", 0.25, 0.5, 0.1659], ["Al", 0.5, 0.25, 0.1659], ["In", 0.75, 0.0, 0.1659], ["Al", 0.5, 0.75, 0.1659], ["In", 0.75, 0.5, 0.1659], ["As", 0.1142, 0.125, 0.1244], ["As", 0.3858, 0.375, 0.1244], ["As", 0.1142, 0.625, 0.1244], ["As", 0.3858, 0.875, 0.1244], ["As", 0.6142, 0.125, 0.1244], ["As", 0.8858, 0.375, 0.1244], ["As", 0.6142, 0.625, 0.1244], ["As", 0.8858, 0.875, 0.1244], ["Al", 0.0086, 0.9945, 0.0828], ["In", 0.2499, 0.2473, 0.083], ["Al", 0.9971, 0.5036, 0.0811], ["In", 0.2406, 0.7563, 0.0813], ["Al", 0.5023, 0.997, 0.0836], ["In", 0.7482, 0.2544, 0.0828], ["Al", 0.4965, 0.5043, 0.0851], ["In", 0.7515, 0.7506, 0.0824], ["As", 0.1084, 0.3702, 0.0404], ["As", 0.3907, 0.1245, 0.0429], ["As", 0.1023, 0.8695, 0.0372], ["As", 0.3775, 0.6166, 0.0434], ["As", 0.6165, 0.3944, 0.0433], ["As", 0.884, 0.1186, 0.0444], ["As", 0.6002, 0.8596, 0.0425], ["As", 0.8849, 0.6304, 0.0369], ["Al", 0.0045, 0.2284, 0.002], ["In", 0.278, 0.9628, 0.0065], ["Al", 0.9267, 0.722, 0.9735], ["In", 0.2686, 0.468, 0.002], ["Al", 0.5032, 0.2642, 0.0071], ["In", 0.7445, 0.9844, 0.0092], ["Al", 0.466, 0.7409, 0.9955], ["In", 0.7169, 0.5455, 0.9965], ["B", 0.2684, 0.9556, 0.8497], ["B", 0.4663, 0.2283, 0.7685], ["B", 0.6087, 0.4356, 0.826], ["O", 0.1039, 0.1517, 0.9774], ["O", 0.7307, 0.2196, 0.4642], ["B", 0.4342, 0.8126, 0.6546], ["O", 0.6633, 0.445, 0.5529], ["B", 0.2229, 0.0071, 0.9123], ["O", 0.5788, 0.7975, 0.5498], ["B", 0.0653, 0.0467, 0.6964], ["O", 0.2931, 0.0918, 0.6455], ["B", 0.9165, 0.3575, 0.5565], ["B", 0.6163, 0.5527, 0.8846], ["B", 0.992, 0.5077, 0.6697], ["O", 0.6461, 0.135, 0.8447], ["B", 0.7155, 0.9742, 0.5099], ["B", 0.8983, 0.8004, 0.4627], ["O", 0.2534, 0.0528, 0.9474], ["O", 0.2323, 0.7127, 0.9194], ["O", 0.6413, 0.2766, 0.521], ["B", 0.8754, 0.3354, 0.6738], ["O", 0.1321, 0.9709, 0.7145], ["B", 0.1611, 0.0812, 0.4639], ["O", 0.4451, 0.5238, 0.6943], ["B", 0.9095, 0.68, 0.6981], ["B", 0.5549, 0.4866, 0.6921], ["O", 0.9736, 0.3944, 0.6664], ["O", 0.3943, 0.0054, 0.5974], ["O", 0.8742, 0.9153, 0.9089], ["O", 0.3012, 0.9706, 0.8873], ["O", 0.8131, 0.3049, 0.5541], ["O", 0.9285, 0.4644, 0.5406], ["B", 0.7085, 0.3429, 0.5437], ["O", 0.444, 0.1514, 0.7412], ["O", 0.6364, 0.1768, 0.9098], ["O", 0.4579, 0.9671, 0.7697], ["O", 0.0003, 0.7078, 0.7202], ["B", 0.1238, 0.5649, 0.457], ["O", 0.3014, 0.5315, 0.5235], ["O", 0.6063, 0.4874, 0.6577], ["O", 0.3876, 0.2083, 0.5997], ["O", 0.7485, 0.0226, 0.4762], ["B", 0.3663, 0.2743, 0.949], ["B", 0.6317, 0.2655, 0.4838], ["O", 0.1099, 0.0121, 0.9036], ["O", 0.7658, 0.7014, 0.7999], ["B", 0.8239, 0.9156, 0.5669], ["B", 0.1149, 0.7225, 0.9192], ["O", 0.8985, 0.8718, 0.4305], ["B", 0.7113, 0.452, 0.6457], ["O", 0.2305, 0.4109, 0.6662], ["O", 0.5515, 0.2015, 0.7929], ["B", 0.4894, 0.043, 0.7427], ["B", 0.3115, 0.1691, 0.5], ["O", 0.1051, 0.9969, 0.4476], ["O", 0.3507, 0.9368, 0.8242], ["B", 0.8877, 0.1253, 0.6806], ["O", 0.3974, 0.8629, 0.9849], ["O", 0.5826, 0.5725, 0.4466], ["B", 0.1092, 0.2646, 0.5589], ["B", 0.5988, 0.2248, 0.8266], ["B", 0.3943, 0.614, 0.6763], ["O", 0.3432, 0.1821, 0.535], ["B", 0.6283, 0.5033, 0.7564], ["B", 0.6038, 0.6858, 0.5447], ["B", 0.0678, 0.2468, 0.4868], ["O", 0.9161, 0.2895, 0.967], ["B", 0.1979, 0.1564, 0.9569], ["O", 0.7982, 0.0871, 0.8825], ["O", 0.2667, 0.2326, 0.6931], ["O", 0.3972, 0.4015, 0.4354], ["B", 0.7347, 0.8093, 0.7066], ["B", 0.6879, 0.5232, 0.5801], ["O", 0.2436, 0.532, 0.9495], ["O", 0.4774, 0.909, 0.6702], ["O", 0.4017, 0.6592, 0.9505], ["B", 0.3603, 0.106, 0.614], ["O", 0.119, 0.2389, 0.5199], ["O", 0.8277, 0.097, 0.6485], ["B", 0.2538, 0.3451, 0.6966], ["O", 0.0555, 0.715, 0.9514], ["O", 0.414, 0.6259, 0.4754], ["O", 0.3446, 0.3734, 0.562], ["O", 0.9144, 0.9179, 0.6374], ["B", 0.3531, 0.6201, 0.7721], ["B", 0.9826, 0.4055, 0.4622], ["O", 0.0942, 0.5575, 0.6619], ["O", 0.0793, 0.6122, 0.4254], ["O", 0.3222, 0.8537, 0.4512], ["O", 0.7476, 0.4898, 0.6113], ["O", 0.8618, 0.8556, 0.9735], ["O", 0.6563, 0.0927, 0.42], ["B", 0.5721, 0.93, 0.6911], ["O", 0.725, 0.5719, 0.8944], ["O", 0.5707, 0.014, 0.7172], ["O", 0.4418, 0.8562, 0.505], ["O", 0.3408, 0.2474, 0.471], ["O", 0.911, 0.4352, 0.4331], ["O", 0.4402, 0.4022, 0.503], ["O", 0.2599, 0.9641, 0.7641], ["O", 0.542, 0.2826, 0.4614], ["O", 0.069, 0.7476, 0.8842], ["B", 0.3389, 0.4081, 0.7592], ["B", 0.5574, 0.198, 0.9363], ["O", 0.7939, 0.0003, 0.5913], ["O", 0.7113, 0.8022, 0.7444], ["B", 0.7075, 0.1044, 0.4537], ["O", 0.8223, 0.632, 0.9504], ["B", 0.8261, 0.345, 0.9612], ["B", 0.034, 0.7507, 0.5164], ["O", 0.9497, 0.0467, 0.7004], ["B", 0.0751, 0.9913, 0.8666], ["O", 0.2825, 0.6093, 0.6665], ["O", 0.0017, 0.6402, 0.523], ["B", 0.3225, 0.253, 0.5691], ["B", 0.2044, 0.5237, 0.6656], ["O", 0.2601, 0.881, 0.5719], ["O", 0.7992, 0.9218, 0.5295], ["O", 0.369, 0.8166, 0.623], ["B", 0.184, 0.7973, 0.5661], ["B", 0.692, 0.1316, 0.8799], ["B", 0.8716, 0.7476, 0.8058], ["O", 0.9677, 0.3043, 0.4795], ["O", 0.3465, 0.5115, 0.7789], ["O", 0.5846, 0.1958, 0.9735], ["B", 0.4103, 0.8985, 0.4696], ["O", 0.3987, 0.341, 0.9798], ["O", 0.8206, 0.7497, 0.6906], ["O", 0.1161, 0.193, 0.4556], ["B", 0.3158, 0.5906, 0.4916], ["O", 0.8878, 0.2345, 0.692], ["O", 0.8075, 0.7311, 0.4658], ["O", 0.9163, 0.6221, 0.8923], ["O", 0.9911, 0.8049, 0.4854], ["O", 0.1556, 0.9678, 0.84], ["O", 0.1127, 0.1222, 0.6717], ["O", 0.5901, 0.6327, 0.5106], ["O", 0.9644, 0.0052, 0.8578], ["O", 0.7504, 0.0075, 0.9527], ["B", 0.8437, 0.0045, 0.6265], ["B", 0.226, 0.151, 0.669], ["B", 0.7082, 0.7071, 0.7663], ["O", 0.5806, 0.6513, 0.9713], ["O", 0.2632, 0.4007, 0.731], ["O", 0.4567, 0.71, 0.6713], ["O", 0.2203, 0.6201, 0.4691], ["O", 0.0104, 0.5788, 0.5879], ["B", 0.9659, 0.7085, 0.8722], ["O", 0.9046, 0.5754, 0.6815], ["B", 0.876, 0.0032, 0.8831], ["O", 0.6534, 0.6325, 0.5749], ["B", 0.0637, 0.6739, 0.6018], ["B", 0.0169, 0.7743, 0.7513], ["O", 0.5895, 0.5284, 0.8483], ["O", 0.6715, 0.8742, 0.6829], ["B", 0.3537, 0.9502, 0.7857], ["B", 0.5385, 0.8767, 0.5245], ["O", 0.8899, 0.8255, 0.5783], ["O", 0.1209, 0.8197, 0.7583], ["O", 0.1684, 0.7055, 0.5893], ["O", 0.6333, 0.4431, 0.7889], ["B", 0.2874, 0.6312, 0.9391], ["B", 0.8267, 0.9273, 0.9443], ["B", 0.9351, 0.8281, 0.6144], ["O", 0.6041, 0.4443, 0.7242], ["O", 0.6477, 0.617, 0.7527], ["B", 0.364, 0.4308, 0.5308], ["O", 0.4447, 0.2262, 0.926], ["O", 0.9175, 0.7517, 0.8409], ["O", 0.9312, 0.7904, 0.7764], ["B", 0.1697, 0.9177, 0.7462], ["B", 0.8192, 0.6093, 0.9124], ["O", 0.363, 0.7223, 0.7674], ["O", 0.0062, 0.7453, 0.6258], ["O", 0.1161, 0.8101, 0.5347], ["O", 0.7414, 0.4069, 0.9558], ["B", 0.5307, 0.609, 0.4792], ["B", 0.3412, 0.9029, 0.5989], ["B", 0.4326, 0.3351, 0.4709], ["O", 0.2536, 0.0739, 0.4859], ["O", 0.4765, 0.9809, 0.454], ["B", 0.9838, 0.5617, 0.5511], ["O", 0.005, 0.3, 0.5716], ["O", 0.0819, 0.4648, 0.4712], ["O", 0.1986, 0.2481, 0.5802], ["O", 0.6051, 0.331, 0.8428], ["O", 0.2508, 0.2551, 0.9462], ["B", 0.5089, 0.6184, 0.9423], ["O", 0.408, 0.3274, 0.7732], ["O", 0.6037, 0.9722, 0.5185], ["O", 0.5281, 0.562, 0.9101], ["O", 0.7694, 0.373, 0.6656]]}, "structure_after_r2scan": {"lattice_angstrom": [[11.771, 0.0, 0.0], [0.0, 11.771, 0.0], [0.0, 0.0, 35.47]], "sites_fractional": [["Al", 0.0024, 0.978, 0.4121], ["In", 0.2846, 0.2779, 0.4135], ["Al", 0.9954, 0.5137, 0.4043], ["In", 0.2313, 0.7404, 0.4156], ["Al", 0.5141, 0.0008, 0.4171], ["In", 0.7835, 0.2871, 0.4131], ["Al", 0.4933, 0.5034, 0.4176], ["In", 0.7523, 0.7591, 0.4152], ["As", 0.12, 0.3722, 0.3734], ["As", 0.3959, 0.1273, 0.3749], ["As", 0.1135, 0.864, 0.3686], ["As", 0.3837, 0.6301, 0.3754], ["As", 0.6162, 0.3805, 0.3759], ["As", 0.894, 0.1295, 0.376], ["As", 0.6118, 0.8704, 0.3731], ["As", 0.8734, 0.634, 0.3688], ["Al", 0.0033, 0.2489, 0.3316], ["In", 0.253, 0.0022, 0.3335], ["Al", 0.9981, 0.7485, 0.3288], ["In", 0.2537, 0.5036, 0.3321], ["Al", 0.5045, 0.2515, 0.3323], ["In", 0.7516, 0.0028, 0.3338], ["Al", 0.4976, 0.748, 0.3317], ["In", 0.745, 0.4975, 0.3304], ["As", 0.1142, 0.125, 0.2904], ["As", 0.3858, 0.375, 0.2904], ["As", 0.1142, 0.625, 0.2904], ["As", 0.3858, 0.875, 0.2904], ["As", 0.6142, 0.125, 0.2904], ["As", 0.8858, 0.375, 0.2904], ["As", 0.6142, 0.625, 0.2904], ["As", 0.8858, 0.875, 0.2904], ["Al", 0.0, 0.0, 0.2489], ["In", 0.25, 0.25, 0.2489], ["Al", 0.0, 0.5, 0.2489], ["In", 0.25, 0.75, 0.2489], ["Al", 0.5, 0.0, 0.2489], ["In", 0.75, 0.25, 0.2489], ["Al", 0.5, 0.5, 0.2489], ["In", 0.75, 0.75, 0.2489], ["As", 0.1142, 0.375, 0.2074], ["As", 0.3858, 0.125, 0.2074], ["As", 0.1142, 0.875, 0.2074], ["As", 0.3858, 0.625, 0.2074], ["As", 0.6142, 0.375, 0.2074], ["As", 0.8858, 0.125, 0.2074], ["As", 0.6142, 0.875, 0.2074], ["As", 0.8858, 0.625, 0.2074], ["Al", 0.0, 0.25, 0.1659], ["In", 0.25, 0.0, 0.1659], ["Al", 0.0, 0.75, 0.1659], ["In", 0.25, 0.5, 0.1659], ["Al", 0.5, 0.25, 0.1659], ["In", 0.75, 0.0, 0.1659], ["Al", 0.5, 0.75, 0.1659], ["In", 0.75, 0.5, 0.1659], ["As", 0.1142, 0.125, 0.1244], ["As", 0.3858, 0.375, 0.1244], ["As", 0.1142, 0.625, 0.1244], ["As", 0.3858, 0.875, 0.1244], ["As", 0.6142, 0.125, 0.1244], ["As", 0.8858, 0.375, 0.1244], ["As", 0.6142, 0.625, 0.1244], ["As", 0.8858, 0.875, 0.1244], ["Al", 0.0058, 0.9941, 0.0812], ["In", 0.2463, 0.2503, 0.0836], ["Al", 0.9973, 0.5039, 0.081], ["In", 0.2408, 0.7559, 0.0814], ["Al", 0.501, 0.9963, 0.0839], ["In", 0.7537, 0.2507, 0.0826], ["Al", 0.4982, 0.503, 0.0852], ["In", 0.7501, 0.7545, 0.0819], ["As", 0.1082, 0.3711, 0.0393], ["As", 0.3828, 0.1205, 0.0446], ["As", 0.1009, 0.865, 0.0365], ["As", 0.3808, 0.6177, 0.0437], ["As", 0.6225, 0.3937, 0.0448], ["As", 0.8818, 0.1173, 0.04], ["As", 0.6015, 0.8655, 0.041], ["As", 0.8887, 0.6359, 0.0379], ["Al", 0.0107, 0.2279, 0.9996], ["In", 0.2763, 0.9592, 0.0059], ["Al", 0.9289, 0.7259, 0.9739], ["In", 0.275, 0.466, 0.0028], ["Al", 0.5061, 0.2566, 0.0136], ["In", 0.7175, 0.0116, 0.0027], ["Al", 0.4709, 0.7425, 0.9963], ["In", 0.7235, 0.5447, 0.9981], ["B", 0.268, 0.9579, 0.8459], ["B", 0.4554, 0.2193, 0.7818], ["B", 0.6135, 0.4118, 0.8296], ["O", 0.1174, 0.1552, 0.9768], ["O", 0.7144, 0.2268, 0.4661], ["B", 0.4455, 0.8295, 0.6565], ["O", 0.6428, 0.4708, 0.5592], ["B", 0.2281, 0.0122, 0.9088], ["O", 0.5276, 0.8026, 0.5491], ["B", 0.0403, 0.0613, 0.7071], ["O", 0.2677, 0.0983, 0.6461], ["B", 0.9013, 0.4076, 0.5606], ["B", 0.6257, 0.5367, 0.8877], ["B", 0.0055, 0.5349, 0.665], ["O", 0.6182, 0.1157, 0.8633], ["B", 0.6826, 0.9707, 0.516], ["B", 0.8934, 0.8322, 0.4668], ["O", 0.2593, 0.048, 0.945], ["O", 0.2349, 0.7086, 0.9215], ["O", 0.6383, 0.3105, 0.5221], ["B", 0.8819, 0.3699, 0.6734], ["O", 0.0756, 0.9767, 0.7303], ["B", 0.1302, 0.0952, 0.4669], ["O", 0.4589, 0.5485, 0.7014], ["B", 0.9335, 0.7056, 0.6969], ["B", 0.5727, 0.5253, 0.6988], ["O", 0.982, 0.4225, 0.6641], ["O", 0.3972, 0.0235, 0.6035], ["O", 0.8832, 0.9332, 0.9056], ["O", 0.3017, 0.967, 0.8836], ["O", 0.8034, 0.345, 0.5586], ["O", 0.9032, 0.5147, 0.5446], ["B", 0.6977, 0.3763, 0.5473], ["O", 0.4594, 0.1632, 0.7486], ["O", 0.672, 0.1961, 0.9224], ["O", 0.4516, 0.9656, 0.7649], ["O", 0.0317, 0.7268, 0.7166], ["B", 0.1301, 0.5557, 0.4626], ["O", 0.3217, 0.5628, 0.532], ["O", 0.6235, 0.5398, 0.6647], ["O", 0.3634, 0.2229, 0.6026], ["O", 0.7394, 0.0485, 0.494], ["B", 0.3831, 0.2685, 0.952], ["B", 0.6202, 0.2805, 0.4867], ["O", 0.1177, 0.035, 0.8996], ["O", 0.7712, 0.7491, 0.8078], ["B", 0.7951, 0.928, 0.5753], ["B", 0.1179, 0.7208, 0.9222], ["O", 0.8973, 0.8928, 0.4323], ["B", 0.7197, 0.4957, 0.6487], ["O", 0.2334, 0.4259, 0.6723], ["O", 0.5056, 0.1694, 0.8125], ["B", 0.4954, 0.0521, 0.7441], ["B", 0.2827, 0.1873, 0.5028], ["O", 0.1156, 0.0255, 0.4375], ["O", 0.3466, 0.9306, 0.8199], ["B", 0.8786, 0.1601, 0.6831], ["O", 0.3985, 0.8617, 0.985], ["O", 0.5845, 0.5765, 0.4484], ["B", 0.0791, 0.2881, 0.5674], ["B", 0.5786, 0.1992, 0.8401], ["B", 0.4062, 0.6324, 0.6803], ["O", 0.3062, 0.206, 0.5381], ["B", 0.6335, 0.5101, 0.767], ["B", 0.587, 0.7047, 0.5452], ["B", 0.0162, 0.2385, 0.5025], ["O", 0.9223, 0.2844, 0.9632], ["B", 0.2102, 0.1539, 0.9555], ["O", 0.8091, 0.112, 0.883], ["O", 0.2692, 0.2406, 0.6942], ["O", 0.3939, 0.4083, 0.4369], ["B", 0.7435, 0.8149, 0.7109], ["B", 0.6776, 0.5552, 0.5831], ["O", 0.2552, 0.5245, 0.9493], ["O", 0.4919, 0.9265, 0.671], ["O", 0.4076, 0.658, 0.9509], ["B", 0.3442, 0.1195, 0.6169], ["O", 0.0582, 0.2154, 0.5365], ["O", 0.8199, 0.1322, 0.6507], ["B", 0.2648, 0.3533, 0.6999], ["O", 0.0592, 0.7015, 0.954], ["O", 0.4196, 0.6406, 0.4777], ["O", 0.3332, 0.392, 0.5669], ["O", 0.9153, 0.9575, 0.6403], ["B", 0.3555, 0.6166, 0.7694], ["B", 0.9761, 0.4079, 0.4703], ["O", 0.1106, 0.5776, 0.6565], ["O", 0.0867, 0.6048, 0.4302], ["O", 0.2518, 0.8307, 0.4626], ["O", 0.7462, 0.529, 0.613], ["O", 0.87, 0.8593, 0.9684], ["O", 0.6335, 0.066, 0.4358], ["B", 0.5837, 0.9439, 0.6936], ["O", 0.7348, 0.5539, 0.8977], ["O", 0.58, 0.0304, 0.7191], ["O", 0.3885, 0.8725, 0.5075], ["O", 0.3194, 0.2611, 0.4729], ["O", 0.9164, 0.4269, 0.4371], ["O", 0.4204, 0.413, 0.5054], ["O", 0.2544, 0.9702, 0.7601], ["O", 0.5239, 0.2835, 0.4669], ["O", 0.0719, 0.7594, 0.8888], ["B", 0.3529, 0.4055, 0.766], ["B", 0.5789, 0.1965, 0.9448], ["O", 0.7721, 0.0198, 0.5978], ["O", 0.7012, 0.7825, 0.7452], ["B", 0.6927, 0.1064, 0.4647], ["O", 0.8277, 0.6306, 0.9516], ["B", 0.8302, 0.339, 0.9597], ["B", 0.0262, 0.7933, 0.5212], ["O", 0.9256, 0.0795, 0.706], ["B", 0.0801, 0.0139, 0.8631], ["O", 0.2989, 0.6201, 0.6671], ["O", 0.996, 0.681, 0.5256], ["B", 0.2966, 0.2753, 0.5736], ["B", 0.2171, 0.5385, 0.6657], ["O", 0.2645, 0.9033, 0.576], ["O", 0.7403, 0.9116, 0.5422], ["O", 0.3798, 0.8303, 0.6251], ["B", 0.1834, 0.825, 0.5693], ["B", 0.6989, 0.1379, 0.8901], ["B", 0.8868, 0.7554, 0.8072], ["O", 0.9414, 0.3271, 0.4946], ["O", 0.3687, 0.5133, 0.7824], ["O", 0.5934, 0.1751, 0.9828], ["B", 0.3516, 0.8811, 0.4705], ["O", 0.4088, 0.3338, 0.9835], ["O", 0.8445, 0.7782, 0.6977], ["O", 0.0471, 0.1791, 0.471], ["B", 0.3258, 0.6017, 0.4963], ["O", 0.8918, 0.2702, 0.6926], ["O", 0.8077, 0.7565, 0.4695], ["O", 0.885, 0.6781, 0.8894], ["O", 0.976, 0.8548, 0.4927], ["O", 0.1576, 0.984, 0.8362], ["O", 0.1091, 0.1248, 0.6848], ["O", 0.5989, 0.652, 0.5106], ["O", 0.9694, 0.0307, 0.8553], ["O", 0.7327, 0.9887, 0.9462], ["B", 0.8345, 0.0359, 0.6303], ["B", 0.2162, 0.1561, 0.6741], ["B", 0.7088, 0.7166, 0.7764], ["O", 0.585, 0.6492, 0.9732], ["O", 0.2892, 0.3994, 0.7349], ["O", 0.4656, 0.7302, 0.6754], ["O", 0.2301, 0.6012, 0.4732], ["O", 0.9942, 0.6246, 0.591], ["B", 0.9673, 0.7429, 0.873], ["O", 0.9218, 0.6086, 0.6762], ["B", 0.8841, 0.0251, 0.8817], ["O", 0.641, 0.6631, 0.5765], ["B", 0.0627, 0.7095, 0.6046], ["B", 0.0303, 0.7616, 0.7532], ["O", 0.5983, 0.5033, 0.8524], ["O", 0.6821, 0.8844, 0.688], ["B", 0.3482, 0.9507, 0.7815], ["B", 0.4941, 0.8777, 0.5217], ["O", 0.8752, 0.8488, 0.5854], ["O", 0.1174, 0.8224, 0.7684], ["O", 0.1684, 0.7288, 0.5905], ["O", 0.626, 0.42, 0.7916], ["B", 0.2939, 0.6269, 0.9399], ["B", 0.8267, 0.9262, 0.9401], ["B", 0.935, 0.864, 0.6186], ["O", 0.628, 0.4842, 0.7296], ["O", 0.6487, 0.6178, 0.7795], ["B", 0.3583, 0.4498, 0.5362], ["O", 0.4704, 0.2226, 0.9316], ["O", 0.9518, 0.7832, 0.8375], ["O", 0.9373, 0.728, 0.7736], ["B", 0.1512, 0.9236, 0.753], ["B", 0.8158, 0.6221, 0.9132], ["O", 0.3462, 0.7153, 0.7595], ["O", 0.0174, 0.7904, 0.6287], ["O", 0.1078, 0.8499, 0.5407], ["O", 0.7449, 0.4017, 0.9592], ["B", 0.536, 0.6221, 0.4804], ["B", 0.3476, 0.9189, 0.6025], ["B", 0.4167, 0.3438, 0.4741], ["O", 0.2252, 0.0944, 0.4883], ["O", 0.4201, 0.9284, 0.4434], ["B", 0.9677, 0.6074, 0.5541], ["O", 0.9957, 0.3645, 0.5771], ["O", 0.0778, 0.463, 0.4783], ["O", 0.1766, 0.2814, 0.5857], ["O", 0.6171, 0.3075, 0.8466], ["O", 0.27, 0.2492, 0.9451], ["B", 0.515, 0.6156, 0.9438], ["O", 0.4024, 0.3217, 0.7863], ["O", 0.5701, 0.9567, 0.5082], ["O", 0.5367, 0.5564, 0.9124], ["O", 0.7774, 0.4129, 0.6671]]}, "definitions": "The barrier for holes is the channel's valence edge less the insulator's, and that for electrons is the insulator's conduction edge less the channel's. By our own rule, the glass's valence edge passes over one filled level for every 20 anions, which in oxides usually puts it 0.2 to 0.7 eV under the highest, and with nitrogen can put it further. Its conduction edge passes over up to as many empty levels that are spread over fewer than ten atoms.", "run_times": ["r²SCAN and HSE06 on the channel's crystal in our DFT code (8 atoms): 322 s on 16 vCPUs (Intel Xeon).", "melt, quench and vibrations of the glass with PET-MAD, 6 runs (130 atoms): 1,594 to 1,760 s each on 4 vCPUs (Intel Xeon).", "r²SCAN relaxation of the glass in our DFT code, 6 runs (130 atoms): 505 to 1,236 s each on 16 vCPUs (AMD EPYC, Intel Xeon).", "levels of the glass in our DFT code, once with HSE06 and twice with dielectric-dependent PBE0, 6 runs (130 atoms): 222 to 370 s each on 16 vCPUs (AMD EPYC, Intel Xeon).", "melt and quench of the insulator on the channel with PET-MAD, 10 runs (280 atoms): 725 to 1,945 s each on 16 vCPUs (AMD EPYC, Intel Xeon).", "r²SCAN relaxation of the stack in our DFT code, 10 runs (280 atoms): 270 to 1,037 s each on 16 vCPUs (AMD EPYC, Intel Xeon)."]}